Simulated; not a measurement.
{"property": "adsorption energy", "adsorbate": "tBuOH", "adsorbate_name": "tert-butanol", "adsorbate_formula": "C4H10O", "surface": "TiN(111), with a full layer of NH in the places of the next N", "series": ["Adsorption of water and the alcohols, ROH, on TiN(111), with a full layer of NH in the places of the next N, changing the group R"], "definition": "The energy of the slab with one adsorbate, less those of the relaxed clean slab and the free adsorbate, so that a negative one means binding. It has no zero-point, thermal or spin–orbit term.", "method": "Plane-wave PAW DFT, with a dipole correction and Gaussian smearing of 0.2 eV, extrapolated to none. r²SCAN+rVV10 relaxed the slabs at a cutoff of 570 eV with a shifted 2×2 mesh, and their energies are single points with a shifted 3×3 mesh. rev-vdW-DF2 and vdW-DF2 each relaxed the lowest structure and its references again, with no search of its own (so a looser form may be lower in it) and with the slab scaled to its own lattice, at 510 eV (570 for vdW-DF2). The free adsorbate is in a box, at Γ with 0.01 eV of smearing, relaxed from a conformer that the learned potential OrbMol chose. The DFT code's cutoffs are the middle of a smooth edge, and its single points have its search for lower electronic states. The slab's runs have no spin.", "slab": "The slab was cut from the bulk crystal, with 7 atomic layers, of which 4 are Ti. The lowest 3 are held at the bulk's places. A held layer of O covers its back. Its cell has 48 Ti, 48 N, 12 H and 12 O, and one adsorbate on one side, which is 1.08 per nm².", "search": "The learned potential PET-MAD with D3 and another learned potential proposed poses from 240 starts and 48 further moves. DFT took a few steps in 10 trials, and went on to relax 4. The search was for the whole molecule, and didn't look for its reactions, whose products may lie much lower. Starts were put in contact, so a barrier may lie between the gas and a structure here.", "known_errors": "This sort of face wasn't checked against measurements. On others r²SCAN+rVV10 mostly bound small adsorbates too strongly, with mean errors of 23% for atoms, radicals and CO on bare metals, 31% for other molecules there and 41% on bare conducting compounds. Against the RPA on its own structures, on Cu, Ru, Mo and TiN, r²SCAN+rVV10 bound molecules more strongly by 0.42 eV on average (44%, in 38 cases), and atoms and radicals by 0.45 eV (12%, in 17). rev-vdW-DF2 did so by 21% and 13%. In 70 random cases, two searches that were at least as thorough as this one differed by over 0.05 eV in five (by up to 1.2 eV, or about 50%), and in a sixth only one of them found a minimum with the molecule whole. So a lower structure is missed in a few per cent or more. In 25 cases, 1.3 to 2 times the area moved the energy by 0.02 eV on average (1%), and 0.19 at most. On ten metallic faces two more held layers moved CO's and O's energies by 0.06 eV on average (2%), and by 0.13 at most.", "notes": ["The full, ordered layer is an idealised ending."], "adsorption_energy_eV": {"r²SCAN+rVV10": -0.57, "rev-vdW-DF2": -0.47, "vdW-DF2": -0.43}, "agreement": "The 3 functionals agree on the sign. They span 0.14 eV, or 25% of r²SCAN+rVV10's value.", "log10_of_the_desorption_rate_per_s": {"about": "Only an estimate, which takes the binding energy for the barrier. Its prefactor of 1e16 per second is assumed, and could be off by two or three powers of ten. Each 0.1 eV of error in the energy is about another, and r²SCAN+rVV10 mostly binds too strongly, so the true rate is probably higher, and may lie outside the range. A reaction may come first.", "150 °C": {"r²SCAN+rVV10": 9, "range_over_the_functionals": [9, 11]}, "300 °C": {"r²SCAN+rVV10": 11, "range_over_the_functionals": [11, 12]}}, "in_r²SCAN+rVV10": {"geometry": {"about": "A bond here is a distance within 0.4 Å of the sum of two covalent radii, or 0.3 Å with H.", "binding": "No atom of it is within bonding distance of the surface. It donates 1 hydrogen bond.", "hydrogen_bonds_ang": [{"adsorbate O–H···N": 2.31}], "height_of_its_lowest_O_over_the_outermost_N_ang": 2.62, "largest_move_in_the_slab_but_for_H_ang": {"Ti": 0.05}, "shortest_distance_to_its_periodic_images_ang": 6.7}, "parts_of_the_energy_eV": {"straining_the_slab": 0.06, "straining_the_adsorbate": 0.0, "joining_the_two_in_those_shapes": -0.63}, "rVV10's_term_within_the_whole_eV": -0.32, "bader_charges_e": {"net_on_the_adsorbate's_atoms": -0.02, "at_its_closest_bonds_before_and_after": {"adsorbate H (which had bonds to 1 O)": [0.55, 0.58], "surface N (which had bonds to 1 H and 3 Ti)": [-1.45, -1.47]}}, "dipole_of_the_free_adsorbate_debye": 1.57, "work_function_clean_and_covered_eV": [2.49, 2.7], "d_band_centre_of_the_clean_site_from_the_fermi_level_eV": {"Ti": 1.08}, "other_relaxed_structures": [{"binding": "No atom of it is within bonding distance of the surface. It donates 1 hydrogen bond.", "energy_from_the_same_zero_eV": -0.54}, {"binding": "No atom of it is within bonding distance of the surface. It accepts 1 hydrogen bond.", "energy_from_the_same_zero_eV": -0.41}], "structure": {"about": "In Å, from the slab's nearest atom, with z along the outward normal.", "cell_ang": [[10.347, 0.0, 0.0], [-5.174, 8.961, 0.0], [0.0, 0.0, 31.0]], "adsorbate": ["C 1.16 0.47 2.38", "C 0.31 1.72 2.57", "C 1.16 2.98 2.39", "C -0.35 1.72 3.94", "O -0.78 1.73 1.64", "H 1.96 0.42 3.12", "H 1.61 0.46 1.39", "H 0.54 -0.42 2.48", "H 1.61 2.99 1.39", "H 0.54 3.87 2.50", "H 1.97 3.02 3.13", "H -0.98 2.60 4.06", "H -0.98 0.83 4.05", "H 0.40 1.72 4.74", "H -0.42 1.72 0.73"], "nearest_atoms_of_the_slab": ["H 0.00 0.00 0.00", "H -0.01 3.46 0.01", "H 2.75 1.73 0.03", "H -2.53 1.74 0.02", "N 0.06 0.24 -0.98", "N 0.06 3.25 -0.98", "H 2.65 -1.29 0.02", "H 2.65 4.75 0.03", "N -2.53 1.75 -0.99", "N 2.66 1.75 -0.98", "Ti 0.93 1.75 -2.01", "N 2.66 -1.25 -0.99", "N 2.66 4.74 -0.99", "Ti -1.66 0.26 -2.07", "H 0.08 -2.76 0.03", "Ti -1.66 3.24 -2.07", "H 0.07 6.23 0.03", "H -2.52 -1.22 0.03", "H -2.52 4.69 0.03", "H 5.25 0.24 0.03", "H 5.25 3.23 0.03"]}}, "as_the_other_functionals_relaxed_it": {"rev-vdW-DF2": {"lattice_longer_by_percent": 0.1, "distance_from_its_H_to_Ti_ang": 3.09}, "vdW-DF2": {"lattice_longer_by_percent": 2.5, "binding": "No atom of it is within bonding distance of the surface, and it has no ordinary hydrogen bond.", "distance_from_its_H_to_Ti_ang": 3.29}}, "orbital_levels_from_the_vacuum_eV": {"about": "An empty level within 1.2 eV of the vacuum is left out.", "r²SCAN+rVV10": {"free_adsorbate": {"highest_filled": -6.47}}}, "runs_below": "They are those on the slab with its adsorbate, and any that ran out of memory. The references' had like inputs, and are left out with their warnings. The first steps were stopped after six on purpose, which the DFT code can call a failure.", "run_times": ["relaxations with a learned potential, and not DFT (135 atoms): 42 s on one shared H100.", "search for poses with the learned potential PET-MAD-S 1.6.0 and D3 (135 atoms): 1,945 s on 16 vCPUs (AMD EPYC).", "r²SCAN+rVV10 first steps from several poses in the DFT code, 3 runs (135 atoms): 674 to 1,373 s each on 8 vCPUs (AMD EPYC, Intel Xeon).", "r²SCAN+rVV10 relaxation, 2 runs (135 atoms): 130 to 198 s each on 8 vCPUs (Intel Xeon).", "run in the DFT code that needed more memory, 2 runs: 398 to 795 s each on 8 vCPUs (AMD EPYC, Intel Xeon).", "r²SCAN+rVV10 single point (135 atoms): 714 s on 16 vCPUs (Intel Xeon).", "r²SCAN+rVV10 single point, 3 runs (135 atoms): 530 to 1,292 s each on 8 vCPUs (AMD EPYC, Intel Xeon).", "rev-vdW-DF2 relaxation (135 atoms): 432 s on 8 vCPUs (AMD EPYC).", "rev-vdW-DF2 single point (135 atoms): 201 s on 8 vCPUs (Intel Xeon).", "vdW-DF2 relaxation (135 atoms): 1,646 s on 8 vCPUs (Intel Xeon).", "vdW-DF2 single point (135 atoms): 177 s on 16 vCPUs (Intel Xeon)."]}